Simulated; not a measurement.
{"formula": "CeCo2Ge2", "space_group": "I4/mmm", "property": "surface energy and work function", "of": {"face": "(0 0 1)", "terminations": ["Ce, with Ge at 1.31 Å beneath it as cut", "Ge, with 2 Co at 1.10 Å beneath it as cut"]}, "method": {"name": "r²SCAN on a slab", "program": "dft", "known_error": "In our r²SCAN tests on four faces of Fe and Ni, work functions were 0.25 to 1.0 eV too low, and Fe's mean surface energy matched measurement; other magnets' are untested."}, "notes": ["The slab was started in the crystal's magnetic order, and no other was tried at the face.", "Its f electrons can settle in other orbitals than the crystal's, which isn't checked directly. In our tests that moved a metal's surface energy by about 0.1 J/m², and made an oxide's far too high.", "The surface stress is rough: in our test on one face of a metal, it went from 0.8 to 1.9 N/m with the mesh and the thickness.", "The moments are sizes, for each element's outermost atoms, however deep those lie. Each is within a sphere whose radius is about 0.4 of its atom's shortest bond, so a change in that bond at the face changes the value by that alone.", "The cut breaks 23.3 Ce–Co (3.18 Å), 23.3 Ce–Ge (3.21 Å) and 5.8 Ge–Ge (2.62 Å) bonds per nm², for the two new faces together.", "The slab's two sides differ, so its energy and stress are their means, and any pair of numbers is in the order of the terminations.", "The slab is bare and stoichiometric. A learned potential (PET-OMat) chose its cut and starting positions, from which r²SCAN relaxed it, with its middle held. A reconstruction may have been missed, and no other thickness was tried.", "The remaining notes are on the crystal's structure and ground state.", "r²SCAN leaves the 4f electron of trivalent Ce at the Fermi level, which can make an insulator a metal. A partly filled 4f shell has several states in r²SCAN, and a calculation can end in one that is up to 0.1 eV per atom above the lowest.", "r²SCAN can give a metal moments that are too large, or that the real one lacks, and can choose the wrong order."], "caution": "Some of these results are doubtful; see the notes after them.", "structure": {"cell": {"a": 4.144, "c": 9.631}, "sites": [["Ce", "2a", 0, 0, 0], ["Co", "4d", 0, 0.5, 0.25], ["Ge", "4e", 0, 0, 0.364]], "relaxed_in": "r²SCAN", "starting_structure": "a calculated one from the Materials Project", "slab": {"atoms": 15, "thickness_A": 14.4, "surface_cell": {"a": 4.14, "b": 4.14, "gamma": 90.0}}}, "values": {"mean_surface_energy_J_per_m2": 1.35, "work_function_eV": [2.0, 4.79], "mean_tensile_surface_stress_averaged_over_directions_N_per_m": 0.7, "outer_atoms_move_out_from_slab_middle_A": [{"Ce": -0.33}, {"Ge": -0.12}], "moment_within_spheres_of_topmost_atoms_μB": [{"Ce": 0.94, "Co": 1.08}, {"Ce": 0.84, "Co": 0.86}], "their_moment_within_spheres_in_the_crystal_μB": [{"Ce": 0.83, "Co": 1.05}, {"Ce": 0.83, "Co": 1.05}]}, "ground_state": {"method": "r²SCAN", "program": "dft", "energy_above_hull_meV_per_atom": 0, "magnetic_order": "ferrimagnetic"}, "notes_on_the_results": {"notes": ["Those differ slightly, which adds to the error of any difference between the runs, and can by itself fail a check.", "The final run leaves forces of up to 0.30 eV/Å, so the slab isn't fully relaxed.", "Another cut of this face gives 1.4 J/m².", "The remaining notes are on the crystal's structure and ground state.", "Learned potentials relaxed some other structures of this formula and put them higher, and DFT didn't calculate them, so one may still be lower."]}, "run_times": {"this_property": ["The learned potential PET-OMat, first guess at the structure, which DFT may not use (5 atoms): 8 s on 4 vCPUs (AMD EPYC).", "The learned potential PET-OMat, screening and relaxations of candidate slabs, 3 runs (at most 96 atoms): from 30 s (1 face) to 4.2 min (12 faces) on 16 vCPUs (AMD EPYC), summing to 5.3 min.", "r²SCAN relaxation in a fixed cell, 4 runs (spin-polarised, cell with vacuum): from 35 s (15 atoms, 81 k-points, 4 steps) to 4.1 min (25 atoms, 45 k-points, 13 steps) on 16 vCPUs (AMD EPYC), summing to 9.5 min.", "r²SCAN single point, 3 runs (spin-polarised): from 37 s (5 atoms, 3,528 k-points) to 3.0 min (30 atoms, 84 k-points, cell with vacuum) on 16 vCPUs (AMD EPYC), summing to 6.0 min.", "r²SCAN single point, 3 runs (spin-polarised): from 26 s (5 atoms, 14×14×14 k-mesh) to 2.6 min (10 atoms, 1,512 k-points) on 4 vCPUs, summing to 5.3 min.", "r²SCAN single point (10 atoms, 1,372 k-points, spin-polarised): 6 s on one H100 GPU.", "r²SCAN single point, 2 runs (15 atoms, 196 k-points, spin-polarised, cell with vacuum): 4.7 to 12 min each on 16 vCPUs (AMD EPYC).", "r²SCAN single point (30 atoms, 98 k-points, spin-polarised, cell with vacuum): 20 min on 32 vCPUs (AMD EPYC).", "r²SCAN relaxation in a fixed cell, with its SCF unconverged (30 atoms, 45 k-points, spin-polarised, cell with vacuum): 12 min on 16 vCPUs (AMD EPYC).", "r²SCAN relaxation in a fixed cell (30 atoms, 45 k-points, spin-polarised, cell with vacuum, 4 steps): 48 min on 32 vCPUs (AMD EPYC).", "Together these used 50 vCPU-hours and 6 s of an H100.", "These runs were for 5 cuts of its faces together."]}}